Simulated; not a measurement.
{"formula": "La6SbP2Se3", "space_group": "C2/m", "property": "electric field gradients and quadrupole couplings", "method": {"name": "r²SCAN+rVV10", "program": "dft", "known_error": "In our tests on 74 crystals, 83 quadrupole couplings of various elements lay typically 10% from the measured ones, and within 25% four times in five, though small ones can be far off."}, "notes": ["The gradients are for atoms at rest. Vzz is the tensor's principal value of largest size. A coupling is the size of eQVzz/h, for the isotope's tabulated quadrupole moment Q (Stone, IAEA, INDC(NDS)-0833, 2021). A site's number counts its element's sites in the structure's order.", "Spin–orbit coupling is left out, which can move the gradients at and beside Sb. In our tests it moved some heavy elements' by next to nothing, and Bi's in Bi₂Se₃ by over half."], "caution": "Some of these results are doubtful; see the notes after them.", "values": {"sites": {"La1": {"Vzz_1e21_V_per_m2": -1.58, "asymmetry": 0.04, "isotope": "139La", "quadrupole_coupling_size_MHz": 7.87, "highest_NQR_line_MHz": 1.69}, "La2": {"Vzz_1e21_V_per_m2": 0.56, "asymmetry": 0.05, "isotope": "139La", "quadrupole_coupling_size_MHz": 2.8, "highest_NQR_line_MHz": 0.6}, "La3": {"Vzz_1e21_V_per_m2": 1.76, "asymmetry": 0.58, "isotope": "139La", "quadrupole_coupling_size_MHz": 8.76, "highest_NQR_line_MHz": 1.81}, "Sb": {"Vzz_1e21_V_per_m2": 1.67, "asymmetry": 0.27, "Vzz_axis": "at 63° to its shortest bond (to La)", "isotope": "121Sb", "quadrupole_coupling_size_MHz": 21.9, "highest_NQR_line_MHz": 6.47}, "P": {"Vzz_1e21_V_per_m2": 0.46, "asymmetry": 0.29}, "Se1": {"Vzz_1e21_V_per_m2": 2.76, "asymmetry": 0.61}, "Se2": {"Vzz_1e21_V_per_m2": -1.95, "asymmetry": 0.05}}}, "structure": {"cell": {"a": 18.956, "b": 4.334, "c": 8.731, "beta": 103.24}, "sites": [["La", "4i", 0.1709, 0, 0.1004], ["La", "4i", 0.1711, 0, 0.5747], ["La", "4i", 0.4941, 0, 0.7384], ["Sb", "2a", 0, 0, 0], ["P", "4i", 0.332, 0, 0.6646], ["Se", "2c", 0, 0, 0.5], ["Se", "4i", 0.3359, 0, 0.1667]], "relaxed_in": "r²SCAN+rVV10", "starting_structure": "a calculated one from the Alexandria database"}, "ground_state": {"method": "r²SCAN+rVV10", "program": "dft", "energy_above_hull_meV_per_atom": 23, "magnetic_order": "none"}, "notes_on_the_results": {"notes": ["By Löwdin's projections, Sb's p orbital along the axis of Vzz holds 1.29 electrons, and the two across it 1.28 each on average. These counts move charge from anions to cations, so they compare only between sites with like neighbours, and to about 0.03 electron. In our tests an imbalance of under 0.2 electron followed the gradient poorly.", "At La1, La2, La3, P, Se1 and Se2, a coarser mesh of k-points may change the gradient by up to a quarter, or by 0.04 × 10²¹ V/m² where it is small."]}, "run_times": {"this_property": ["r²SCAN+rVV10 single point with electric field gradients, 2 runs (12 atoms): 18 s (288 k-points) and 38 s (648 k-points) on 16 vCPUs (AMD EPYC).", "r²SCAN+rVV10 single point (12 atoms, 288 k-points): 29 s on 16 vCPUs (AMD EPYC).", "Together these used 23 vCPU-minutes."]}}